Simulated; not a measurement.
{"material": "Ba₀.₅Sr₀.₅HfO₃/BaSn₀.₂₅Ti₀.₇₅O₃ on Ba₀.₅Sr₀.₅HfO₃(001)", "family": "junctions of perovskite oxides", "design": {"substrate": "Ba0.5Sr0.5HfO3", "face": "001", "first": "Ba0.5Sr0.5HfO3", "second": "BaSn0.25Ti0.75O3"}, "junction": "Ba₀.₅Sr₀.₅HfO₃/BaSn₀.₂₅Ti₀.₇₅O₃ on Ba₀.₅Sr₀.₅HfO₃(001)", "structure": "perovskite", "substrate": "Ba₀.₅Sr₀.₅HfO₃", "face": "(001)", "method": {"program": "dft", "version": "0.2.0 for most permittivities and relaxations of superlattices", "settings": "PAW at 520 eV. Each layer is relaxed in r²SCAN as a strained bulk crystal. Its band edges are those of a dielectric-dependent hybrid, which is PBE0 with its share of exact exchange set once to the inverse of the layer's electronic permittivity in r²SCAN. r²SCAN adds the shifts from a finer k-mesh and from spin–orbit coupling. The potentials at the atoms of an r²SCAN superlattice line up the two layers, whose middles are held while the interfaces relax, and the barriers are the mean of its two interfaces'."}, "check_against_measurements": {"summary": "The barrier for holes was compared with five measured junctions (Schafranek et al., 2011; Treske et al., 2015; Baniecki et al., 2017; Kim et al., 2019; Hoffmann et al., 2026), which are too few for a verdict. Two of the five are photoemission values that their authors think 0.3 and 0.4 eV too small, and two more junctions were left out since laboratories disagree. Its mean error was 0.58 eV in a value, more than the measured values' mean size of 0.34 eV, and 0.43 eV in a change between two junctions, which beats predicting no change (0.73 eV) only through one of the five. Two barriers calculated as 1.1 eV were measured as 0.16 and 0.30 eV, and one calculated as −0.54 eV as 0.15 eV. HSE06, which hadn't been chosen beforehand, did better on the same five, with 0.37 eV in a value and 0.16 eV in a change. The barrier for electrons did worse than predicting no change, with a mean error of 1.2 eV on six junctions, whose values were derived from valence offsets and gaps, or from tunnelling fits that their authors call underestimates (Kim et al., 2017 and 2019; Cho et al., 2021). Alloys and the gaps are unchecked.", "properties": {"barrier for holes": {"bar": "missed, with too few cases, an error in a change of 0.43 eV, against a bar of 0.35 and 0.73 for predicting no change, and an error in a value of 0.58 eV, against a bar of 0.17", "least_change_taken_as_resolved": "0.75 eV"}}, "failed": {"barrier for electrons": "an error in a change of 0.83 eV, against a bar of 0.13 and 0.27 for predicting no change"}}, "warnings": "An alloy is one small ordered cell, the interfaces are undoped, and the atoms don't vibrate. Whether a layer could be grown, or would relax its strain, separate or take another structure, is untested. Each bulk layer keeps a centre of inversion, so a ferroelectric is calculated unpolarised. The superlattice's free planes can polarise. In five junctions with a titanate, barring their moves in the plane changed the r²SCAN line-up by up to 0.05 eV. Relaxed in the DFT code's r²SCAN, eleven alloys' lattice constants lay from 0.1% below to 0.8% above the interpolated ones, so an alloy's strains can be out by that much. Two B cations in equal amounts are in rock-salt order, whose gap may be far from a random alloy's. The layers share an AO plane at one interface and a BO₂ plane at the other, and the barriers are the mean of the two. Those planes leave no charge even where the cations' valences differ, so any electron gas is left out.", "definitions": "The barrier for electrons is the second layer's conduction edge less the first's, and that for holes is the first's valence edge less the second's. Of the four methods, the last is the result, and the only one that the check against measurements speaks of. The substrate only sets the lattice in the plane. Strain is positive under tension, against a lattice that in an alloy is interpolated linearly between calculated ones.", "barriers_from_the_first_layer_into_the_second_eV": {"r²SCAN": {"electrons": -1.948, "holes": -0.367}, "HSE06": {"electrons": -1.888, "holes": -0.341}, "dielectric-dependent hybrid": {"electrons": -2.067, "holes": -0.664}, "that hybrid with spin–orbit coupling": {"electrons": -2.007, "holes": -0.669}}, "calculated_alignment": "straddling (type I)", "layers": [{"material": "Ba₀.₅Sr₀.₅HfO₃", "is_an_ordered_model_of_an_alloy": true, "strains_along_the_cell_vectors_in_the_plane_percent": [0.0, 0.0], "principal_strains_in_the_plane_percent": [0.0, 0.0], "strain_along_the_growth_percent": 0.06, "mean_bonds_A": {"Hf–O": 2.083}, "mean_B_O_B_angles_degrees": {"in the plane": 167.6, "across the plane": 164.3}, "electronic_permittivity_r2scan": 4.21, "share_of_exact_exchange": 0.237, "orbitals_of_the_edges_r2scan": {"valence": {"O 2p": 0.997}, "conduction": {"O 2p": 0.016, "Hf 5d": 0.984}}, "gap_eV": {"r²SCAN": 4.418, "HSE06": 5.423, "dielectric-dependent hybrid": 6.058, "that hybrid with spin–orbit coupling": 6.0}, "structure_before_relaxing_A": {"symbols": ["O", "O", "O", "O", "O", "O", "O", "O", "O", "O", "O", "O", "Hf", "Hf", "Hf", "Hf", "Ba", "Sr", "Ba", "Sr"], "cell": [[5.844, 0.0, 0.0], [0.0, 5.844, 0.0], [0.0, 0.0, 8.264]], "positions": [[1.3149, 1.6071, -0.206617], [4.2369, 1.3149, 0.206617], [1.6071, 4.5291, -0.206617], [4.5291, 4.2369, 0.206617], [0.292177, 0.0, 2.066], [2.629823, 2.922, 2.066], [1.3149, 1.6071, 4.338617], [4.2369, 1.3149, 3.925383], [1.6071, 4.5291, 4.338617], [4.5291, 4.2369, 3.925383], [-0.292177, 0.0, 6.198], [3.214177, 2.922, 6.198], [0.0, 0.0, 0.0], [2.922, 2.922, 0.0], [0.0, 0.0, 4.132], [2.922, 2.922, 4.132], [2.922, 0.0, 2.066], [0.0, 2.922, 2.066], [2.922, 0.0, 6.198], [0.0, 2.922, 6.198]]}, "structure_after_relaxing_A": {"symbols": ["O", "O", "O", "O", "O", "O", "O", "O", "O", "O", "O", "O", "Hf", "Hf", "Hf", "Hf", "Ba", "Sr", "Ba", "Sr"], "cell": [[5.844, 0.0, 0.0], [0.0, 5.844, 0.0], [0.0, 0.0, 8.269036]], "positions": [[1.339058, 1.582951, 7.994732], [4.294497, 1.372496, 0.001668], [1.549503, 4.471504, 8.267368], [4.504942, 4.261049, 0.274304], [0.161336, 0.234651, 2.067259], [2.685296, 2.762743, 2.067259], [1.339058, 1.582951, 4.408822], [4.294497, 1.372496, 4.13285], [1.549503, 4.471504, 4.136186], [4.504942, 4.261049, 3.860214], [5.682664, -0.234651, 6.201777], [3.158704, 3.081257, 6.201777], [-0.0, -0.0, 0.0], [2.922, 2.922, 0.0], [-0.0, -0.0, 4.134518], [2.922, 2.922, 4.134518], [2.949366, -0.027577, 2.067259], [0.038569, 2.882416, 2.067259], [2.894634, 0.027577, 6.201777], [-0.038569, 2.961584, 6.201777]]}}, {"material": "BaSn₀.₂₅Ti₀.₇₅O₃", "is_an_ordered_model_of_an_alloy": true, "strains_along_the_cell_vectors_in_the_plane_percent": [2.58, 2.58], "principal_strains_in_the_plane_percent": [2.58, 2.58], "strain_along_the_growth_percent": -1.67, "mean_bonds_A": {"Sn–O": 2.092, "Ti–O": 2.019}, "mean_B_O_B_angles_degrees": {"in the plane": 180.0, "across the plane": 180.0}, "electronic_permittivity_r2scan": 5.45, "share_of_exact_exchange": 0.183, "orbitals_of_the_edges_r2scan": {"valence": {"O 2p": 0.996}, "conduction": {"Ti 3d": 0.999}}, "gap_eV": {"r²SCAN": 2.103, "HSE06": 3.194, "dielectric-dependent hybrid": 3.326, "that hybrid with spin–orbit coupling": 3.324}, "structure_before_relaxing_A": {"symbols": ["O", "O", "O", "O", "O", "O", "O", "O", "O", "O", "O", "O", "Sn", "Ti", "Ti", "Ti", "Ba", "Ba", "Ba", "Ba"], "cell": [[5.844, 0.0, 0.0], [0.0, 5.844, 0.0], [0.0, 0.0, 7.934781]], "positions": [[1.3149, 1.6071, -0.198364], [4.2369, 1.3149, 0.198364], [1.6071, 4.5291, -0.198364], [4.5291, 4.2369, 0.198364], [0.292208, 0.0, 1.983695], [2.629792, 2.922, 1.983695], [1.3149, 1.6071, 4.165755], [4.2369, 1.3149, 3.769027], [1.6071, 4.5291, 4.165755], [4.5291, 4.2369, 3.769027], [-0.292208, 0.0, 5.951086], [3.214208, 2.922, 5.951086], [0.0, 0.0, 0.0], [2.922, 2.922, 0.0], [0.0, 0.0, 3.967391], [2.922, 2.922, 3.967391], [2.922, 0.0, 1.983695], [0.0, 2.922, 1.983695], [2.922, 0.0, 5.951086], [0.0, 2.922, 5.951086]]}, "structure_after_relaxing_A": {"symbols": ["O", "O", "O", "O", "O", "O", "O", "O", "O", "O", "O", "O", "Sn", "Ti", "Ti", "Ti", "Ba", "Ba", "Ba", "Ba"], "cell": [[5.844, 0.0, 0.0], [0.0, 5.844, 0.0], [0.000244, -9.6e-05, 7.922122]], "positions": [[1.497708, 1.49702, 7.921594], [4.346902, 1.497539, 0.000462], [1.497342, 4.346365, 7.92166], [4.346536, 4.346885, 0.000528], [0.000749, -3.6e-05, 2.041354], [2.92154, 2.921926, 1.996145], [1.463045, 1.463155, 3.961452], [4.381212, 1.462818, 3.960732], [1.463032, 4.381086, 3.96139], [4.381199, 4.380749, 3.96067], [5.843495, -6e-05, 5.880769], [2.922704, 2.921978, 5.925977], [0.0, -0.0, 0.0], [2.922, 2.922, 0.0], [0.000122, -4.8e-05, 3.961061], [2.922122, 2.921952, 3.961061], [2.922232, 9e-06, 2.011381], [0.00015, 2.921938, 2.011542], [2.922012, -0.000105, 5.910741], [9.4e-05, 2.921966, 5.91058]]}}], "superlattice": {"thicknesses_A": {"Ba₀.₅Sr₀.₅HfO₃": 22.7, "BaSn₀.₂₅Ti₀.₇₅O₃": 25.7}, "atoms_held": [1, 3, 6, 8, 11, 14, 17, 20, 23, 26, 29, 31, 34, 36, 39, 42, 45, 48, 51, 53, 56, 59, 63, 66, 70, 73, 76, 79, 82, 85, 89, 92, 95, 98, 102, 105, 108, 111, 115, 118], "structure_before_relaxing_A": {"symbols": ["O", "O", "O", "O", "O", "O", "O", "O", "O", "O", "O", "O", "O", "O", "O", "O", "O", "O", "O", "O", "O", "O", "O", "O", "O", "O", "O", "O", "O", "O", "O", "O", "O", "Hf", "Hf", "Hf", "Hf", "Hf", "Hf", "Hf", "Hf", "Hf", "Hf", "Hf", "Ba", "Ba", "Ba", "Sr", "Sr", "Sr", "Ba", "Ba", "Sr", "Sr", "Sr", "O", "O", "O", "O", "O", "O", "O", "O", "O", "O", "O", "O", "O", "O", "O", "O", "O", "O", "O", "O", "O", "O", "O", "O", "O", "O", "O", "O", "O", "O", "O", "O", "O", "O", "O", "O", "O", "O", "O", "Sn", "Sn", "Sn", "Ti", "Ti", "Ti", "Ti", "Ti", "Ti", "Ti", "Ti", "Ti", "Ti", "Ba", "Ba", "Ba", "Ba", "Ba", "Ba", "Ba", "Ba", "Ba", "Ba", "Ba", "Ba", "Ba"], "cell": [[5.844, 0.0, 0.0], [0.0, 5.844, 0.0], [0.000793, -0.000312, 48.486746]], "positions": [[1.339851, 1.582639, 48.212442], [1.339058, 1.582951, 7.994732], [1.339058, 1.582951, 16.263768], [4.294497, 1.372496, 8.270704], [4.294497, 1.372496, 16.53974], [1.550296, 4.471192, 48.485078], [1.549503, 4.471504, 8.267368], [1.549503, 4.471504, 16.536404], [4.504942, 4.261049, 8.54334], [4.504942, 4.261049, 16.812376], [0.161336, 0.234651, 2.067259], [0.161336, 0.234651, 10.336295], [0.161336, 0.234651, 18.605331], [2.685296, 2.762743, 2.067259], [2.685296, 2.762743, 10.336295], [2.685296, 2.762743, 18.605331], [1.339058, 1.582951, 4.408822], [1.339058, 1.582951, 12.677858], [1.339058, 1.582951, 20.946894], [4.294497, 1.372496, 4.13285], [4.294497, 1.372496, 12.401886], [4.294497, 1.372496, 20.670922], [1.549503, 4.471504, 4.136186], [1.549503, 4.471504, 12.405222], [1.549503, 4.471504, 20.674258], [4.504942, 4.261049, 3.860214], [4.504942, 4.261049, 12.12925], [4.504942, 4.261049, 20.398286], [5.682664, 5.609349, 6.201777], [5.682664, 5.609349, 14.470813], [3.158704, 3.081257, 6.201777], [3.158704, 3.081257, 14.470813], [3.158704, 3.081257, 22.739849], [0.0, 0.0, -0.0], [5.844, 0.0, 8.269036], [5.844, 0.0, 16.538072], [2.922, 2.922, 8.269036], [2.922, 2.922, 16.538072], [5.844, 0.0, 4.134518], [5.844, 0.0, 12.403554], [5.844, 0.0, 20.67259], [2.922, 2.922, 4.134518], [2.922, 2.922, 12.403554], [2.922, 2.922, 20.67259], [2.949366, 5.816423, 2.067259], [2.949366, 5.816423, 10.336295], [2.949366, 5.816423, 18.605331], [0.038569, 2.882416, 2.067259], [0.038569, 2.882416, 10.336295], [0.038569, 2.882416, 18.605331], [2.894634, 0.027577, 6.201777], [2.894634, 0.027577, 14.470813], [5.805431, 2.961584, 6.201777], [5.805431, 2.961584, 14.470813], [5.805431, 2.961584, 22.739849], [1.497525, 1.497092, 24.719851], [1.497769, 1.496996, 32.641973], [1.498013, 1.4969, 40.564095], [4.346963, 1.497515, 24.720841], [4.347207, 1.497419, 32.642963], [4.347451, 1.497323, 40.565085], [4.346902, 1.497539, 0.000462], [1.497159, 4.346437, 24.719917], [1.497403, 4.346341, 32.642039], [1.497647, 4.346245, 40.564161], [4.346597, 4.346861, 24.720907], [4.346841, 4.346765, 32.643029], [4.347085, 4.346669, 40.565151], [4.346536, 4.346885, 0.000528], [0.00081, -6e-05, 26.761733], [0.001054, -0.000156, 34.683855], [0.001298, -0.000252, 42.605977], [2.921601, 2.921902, 26.716524], [2.921845, 2.921806, 34.638646], [2.922089, 2.92171, 42.560768], [1.463106, 1.463131, 28.681831], [1.46335, 1.463035, 36.603953], [1.463594, 1.462939, 44.526075], [4.381273, 1.462794, 28.681111], [4.381517, 1.462698, 36.603233], [4.381761, 1.462602, 44.525355], [1.463093, 4.381062, 28.681769], [1.463337, 4.380966, 36.603891], [1.463581, 4.38087, 44.526013], [4.38126, 4.380725, 28.681049], [4.381504, 4.380629, 36.603171], [4.381748, 4.380533, 44.525293], [5.843312, 1.2e-05, 22.679026], [5.843556, -8.4e-05, 30.601148], [5.8438, -0.00018, 38.52327], [5.844044, -0.000276, 46.445392], [2.922765, 2.921954, 30.646356], [2.923009, 2.921858, 38.568478], [2.923253, 2.921762, 46.4906], [5.844061, -2.4e-05, 24.720379], [5.844305, -0.00012, 32.642501], [5.844549, -0.000216, 40.564623], [2.922061, 2.921976, 24.720379], [2.922305, 2.92188, 32.642501], [2.922549, 2.921784, 40.564623], [2.922, 2.922, -0.0], [5.844183, -7.2e-05, 28.68144], [5.844427, -0.000168, 36.603562], [5.844671, -0.000264, 44.525684], [2.922183, 2.921928, 28.68144], [2.922427, 2.921832, 36.603562], [2.922671, 2.921736, 44.525684], [2.922293, -1.5e-05, 26.73176], [2.922537, -0.000111, 34.653882], [2.922781, -0.000207, 42.576004], [5.844211, 2.921914, 26.731921], [5.844455, 2.921818, 34.654043], [0.000699, 2.921722, 42.576165], [2.921829, -3.3e-05, 22.708998], [2.922073, -0.000129, 30.63112], [2.922317, -0.000225, 38.553242], [2.922561, 5.843679, 46.475364], [5.844155, 2.921942, 30.630959], [5.844399, 2.921846, 38.553081], [5.844643, 2.92175, 46.475203]]}, "structure_after_relaxing_A": {"symbols": ["O", "O", "O", "O", "O", "O", "O", "O", "O", "O", "O", "O", "O", "O", "O", "O", "O", "O", "O", "O", "O", "O", "O", "O", "O", "O", "O", "O", "O", "O", "O", "O", "O", "Hf", "Hf", "Hf", "Hf", "Hf", "Hf", "Hf", "Hf", "Hf", "Hf", "Hf", "Ba", "Ba", "Ba", "Sr", "Sr", "Sr", "Ba", "Ba", "Sr", "Sr", "Sr", "O", "O", "O", "O", "O", "O", "O", "O", "O", "O", "O", "O", "O", "O", "O", "O", "O", "O", "O", "O", "O", "O", "O", "O", "O", "O", "O", "O", "O", "O", "O", "O", "O", "O", "O", "O", "O", "O", "O", "Sn", "Sn", "Sn", "Ti", "Ti", "Ti", "Ti", "Ti", "Ti", "Ti", "Ti", "Ti", "Ti", "Ba", "Ba", "Ba", "Ba", "Ba", "Ba", "Ba", "Ba", "Ba", "Ba", "Ba", "Ba", "Ba"], "cell": [[5.844, 0.0, 0.0], [0.0, 5.844, 0.0], [0.000793, -0.000312, 48.486746]], "positions": [[1.522401, 1.499164, 48.465535], [1.339058, 1.582951, 7.994732], [1.341411, 1.582666, 16.275349], [4.294497, 1.372496, 8.270704], [4.294347, 1.370898, 16.52701], [1.46649, 4.336251, 48.560937], [1.549503, 4.471504, 8.267368], [1.552472, 4.473315, 16.537084], [4.504942, 4.261049, 8.54334], [4.509037, 4.259536, 16.805913], [0.09376, 0.186647, 2.078129], [0.161336, 0.234651, 10.336295], [0.134532, 0.225955, 18.600772], [2.805126, 2.834787, 2.010016], [2.685296, 2.762743, 10.336295], [2.711461, 2.775215, 18.607912], [1.320104, 1.603778, 4.33726], [1.339058, 1.582951, 12.677858], [1.296745, 1.626444, 20.878572], [4.264277, 1.332461, 4.137751], [4.294497, 1.372496, 12.401886], [4.262958, 1.355306, 20.67711], [1.584084, 4.492414, 4.119727], [1.549503, 4.471504, 12.405222], [1.575182, 4.507127, 20.643413], [4.548733, 4.215763, 3.897901], [4.504942, 4.261049, 12.12925], [4.519182, 4.245027, 20.468584], [5.699065, 5.616992, 6.201753], [5.682664, 5.609349, 14.470813], [3.142182, 3.06816, 6.188939], [3.158704, 3.081257, 14.470813], [3.030107, 3.007609, 22.773215], [0.002579, -0.056998, 0.054007], [5.844, 0.0, 8.269036], [5.842892, -0.00106, 16.532595], [2.922, 2.922, 8.269036], [2.926025, 2.923052, 16.539172], [5.839688, -0.012558, 4.141003], [5.844, 0.0, 12.403554], [5.849277, 0.010213, 20.654802], [2.933535, 2.920407, 4.115513], [2.922, 2.922, 12.403554], [2.910044, 2.919438, 20.6769], [2.936309, 5.797782, 2.036723], [2.949366, 5.816423, 10.336295], [2.951872, 5.817542, 18.604314], [0.021046, 2.860426, 2.017196], [0.038569, 2.882416, 10.336295], [0.0444, 2.884354, 18.623077], [2.891895, 0.028513, 6.196068], [2.894634, 0.027577, 14.470813], [5.806179, 2.958921, 6.184461], [5.805431, 2.961584, 14.470813], [5.807794, 2.948331, 22.78175], [1.475016, 1.507064, 24.620042], [1.497769, 1.496996, 32.641973], [1.501533, 1.495947, 40.563502], [4.37119, 1.512527, 24.685189], [4.347207, 1.497419, 32.642963], [4.344119, 1.495553, 40.56693], [4.357401, 1.527627, 0.067396], [1.473771, 4.317394, 24.704478], [1.497403, 4.346341, 32.642039], [1.493877, 4.346468, 40.570913], [4.335193, 4.352873, 24.784438], [4.346841, 4.346765, 32.643029], [4.352531, 4.347213, 40.574224], [4.375397, 4.35361, 0.146255], [0.073636, 0.022491, 26.753375], [0.001054, -0.000156, 34.683855], [0.006536, 0.056523, 42.610478], [2.933795, 2.891959, 26.710162], [2.921845, 2.921806, 34.638646], [2.917789, 2.945007, 42.558771], [1.534808, 1.522457, 28.697592], [1.46335, 1.463035, 36.603953], [1.529097, 1.536532, 44.56185], [4.452039, 1.400386, 28.679488], [4.381517, 1.462698, 36.603233], [4.317237, 1.532262, 44.54566], [1.540996, 4.319055, 28.679251], [1.463337, 4.380966, 36.603891], [1.402684, 4.449782, 44.548404], [4.455108, 4.445367, 28.663447], [4.381504, 4.380629, 36.603171], [4.441195, 4.445991, 44.531532], [5.765918, -0.16244, 22.714395], [5.887057, -0.005386, 30.603991], [5.8438, -0.00018, 38.52327], [5.821852, 0.038252, 46.465052], [2.959676, 2.925138, 30.660876], [2.923009, 2.921858, 38.568478], [2.946571, 2.975723, 46.527957], [5.828186, 0.005218, 24.718402], [5.844305, -0.00012, 32.642501], [5.84405, -0.008468, 40.570163], [2.914988, 2.956917, 24.709526], [2.922305, 2.92188, 32.642501], [2.92054, 2.905991, 40.579262], [2.906407, 2.829295, 0.056944], [5.652028, 0.004199, 28.681283], [5.844427, -0.000168, 36.603562], [5.841345, -0.20149, 44.541064], [2.732367, 2.919669, 28.678417], [2.922427, 2.921832, 36.603562], [2.925452, 2.730684, 44.553845], [2.872715, 0.012886, 26.713805], [2.922537, -0.000111, 34.653882], [2.921601, -0.053824, 42.56132], [5.792011, 2.921306, 26.707496], [5.844455, 2.921818, 34.654043], [0.001601, 2.873931, 42.561366], [2.905104, 0.022384, 22.753717], [2.879524, -0.00156, 30.656474], [2.922317, -0.000225, 38.553242], [2.923434, 5.761057, 46.509481], [5.797021, 2.923606, 30.653616], [5.844399, 2.921846, 38.553081], [5.840964, 2.858157, 46.515939]]}}, "run_times": ["r²SCAN relaxation of a strained layer in the DFT code, 4 runs (20 atoms): 33 to 240 s each on 16 vCPUs (AMD EPYC, Intel Xeon).", "r²SCAN bands and permittivity of a strained layer in the DFT code, 2 runs (20 atoms): 123 to 235 s each on 16 vCPUs (AMD EPYC, Intel Xeon).", "r²SCAN, HSE06, dielectric-dependent hybrid and spin–orbit levels of a strained layer in the DFT code, 2 runs (20 atoms): 231 to 259 s each on 16 vCPUs (AMD EPYC, Intel Xeon).", "r²SCAN relaxation of the superlattice (120 atoms): 381 s on 16 vCPUs (AMD EPYC)."]}